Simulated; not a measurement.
{"formula": "V2MnCo9", "space_group": "P4/mmm", "property": "Bader charges", "method": {"name": "r²SCAN, with Bader's analysis of the density", "program": "our DFT code", "known_error": "In our tests on over 100 crystals, our DFT code's and VASP's mean charges of an element differed by 0.01 e in the median, and by about 0.3 e at most, in perchlorates, where our DFT code's match a calculation with all the electrons."}, "notes": ["Sites are numbered by element in the order of the structure's list, and are given only where an element's atoms differ by 0.05 e or more.", "A Bader charge is not an oxidation state: in a salt it's usually smaller, and in an alloy it also counts how the atoms share the space.", "Our own script averages the atoms' charges, and gives any maximum of the density on a bond between two like atoms of a non-metal or metalloid to those atoms.", "Electrons between the atoms, as in an electride, count as an atom's unless the density has a maximum there.", "The remaining notes are on the crystal's structure and ground state.", "r²SCAN puts the magnetic metals Cr, Fe and Co too low in energy beside many of their compounds, so one that has been made can seem unstable, most of all where that element is among its competing phases.", "r²SCAN can give a metal moments that are too large, or that the real one lacks, and can choose the wrong order."], "structure": {"cell": {"a": 3.542, "c": 10.718}, "sites": [["V", "2g", 0, 0, 0.3353], ["Mn", "1a", 0, 0, 0], ["Co", "1c", 0.5, 0.5, 0], ["Co", "2e", 0, 0.5, 0.5], ["Co", "2h", 0.5, 0.5, 0.3372], ["Co", "4i", 0, 0.5, 0.1727]], "relaxed_in": "r²SCAN", "starting_structure": "a calculated one from the Alexandria database"}, "values": {"mean_charges_e": {"V": 1.07, "Mn": 0.51, "Co": -0.29}, "charges_of_unlike_sites_e": {"Co1": -0.15, "Co2": -0.37, "Co3": -0.37, "Co4": -0.26}, "mean_basin_volumes_Å3": {"V": 9.2, "Mn": 10.5, "Co": 11.7}}, "ground_state": {"method": "r²SCAN", "program": "our DFT code", "energy_above_hull_meV_per_atom": 91, "magnetic_order": "ferrimagnetic"}, "run_times": {"this_property": ["Our DFT code, r²SCAN single point with Bader charges (12 atoms, 726 k-points, spin-polarised): 58 s on 16 vCPUs (Intel Xeon)."]}}